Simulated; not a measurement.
{"formula": "Fe2Ni3Rh3", "space_group": "Pmmm", "property": "orbital make-up of the electronic states", "method": {"name": "r²SCAN, with Löwdin's projections of the states", "program": "our DFT code", "known_error": "In our tests on 61 crystals, our DFT code and VASP agreed within 0.05 eV on a centre and 1 point on a share nine times in ten, but another choice of orbitals often changes a share by 10 to 60% of itself, and typically moves a centre by 0.1 eV, or by 0.3 for an early metal's d and 0.7 for a metal's p."}, "notes": ["Our DFT code projects the states on free atoms' orbitals, made orthogonal by Löwdin's method, and our own script averages over energy, so counts and shares are approximate.", "A shell's centre is the mean energy of the middle 80% of its filled states, over all its element's atoms, and its marks are the means around their 10% and 90% points. Its count includes its share of the bonds, so a formally empty shell has one too.", "Energies are from the Fermi level, and states are counted down to −12 eV. A shell may have gaps between its marks, so its centre is a mean and needn't be a level. Weight in a distant band can pull a mark far out, and the centre too.", "Densities of states are of both spins, and are converged to about 5%, except beside narrow peaks and in dips. Those at the Fermi level are averaged over about 0.1 eV, so beside a steep edge they take in its tail.", "The rest of the states lies in shells that aren't named, such as most elements' outer s, or in no orbital, as between the atoms. Most metals' empty p shells aren't projected on, so their neighbours' counts and shares take in part of that weight.", "The remaining notes are on the crystal's structure and ground state.", "r²SCAN puts the magnetic metals Cr, Fe and Co too low in energy beside many of their compounds, so one that has been made can seem unstable, most of all where that element is among its competing phases.", "r²SCAN can give a metal moments that are too large, or that the real one lacks, and can choose the wrong order."], "caution": "The crystal's structure or ground state is in some doubt; see the notes after the results.", "values": {"filled_shells": {"Fe 3d": {"electrons_per_atom": 6.5, "centre_eV": -3.44, "lower_mark_eV": -5.3, "upper_mark_eV": -1.0}, "Ni 3d": {"electrons_per_atom": 8.8, "centre_eV": -2.05, "lower_mark_eV": -4.0, "upper_mark_eV": -0.6}, "Rh 4d": {"electrons_per_atom": 8.4, "centre_eV": -2.82, "lower_mark_eV": -5.2, "upper_mark_eV": -0.6}}, "states_at_the_fermi_level_per_eV_per_atom": 0.65, "mean_states_per_eV_per_atom_in_ranges_from_the_fermi_level": {"−1.5 to 0 eV": 1.71, "−0.3 to 0 eV": 0.88, "0 to 0.3 eV": 0.48, "0 to 1.5 eV": 0.8}, "shares_at_the_fermi_level_percent": {"Rh 4d": 41, "Ni 3d": 33, "Fe 3d": 12, "the rest": 15}, "states_at_the_fermi_level_per_eV_per_atom_of_its_element": {"Fe 3d": 0.3, "Ni 3d": 0.56, "Rh 4d": 0.7}}, "structure": {"cell": {"a": 3.703, "b": 3.726, "c": 7.156}, "sites": [["Fe", "2q", 0, 0, 0.2448], ["Ni", "1e", 0, 0.5, 0], ["Ni", "2t", 0.5, 0.5, 0.2439], ["Rh", "1b", 0.5, 0, 0], ["Rh", "1d", 0.5, 0, 0.5], ["Rh", "1g", 0, 0.5, 0.5]], "relaxed_in": "r²SCAN", "starting_structure": "a calculated one from the Alexandria database"}, "ground_state": {"method": "r²SCAN", "program": "our DFT code", "energy_above_hull_meV_per_atom": 20, "magnetic_order": "ferromagnetic"}, "notes_on_the_results": {"notes": ["Within 1.5 eV of the Fermi level the density of states, per eV and atom and averaged over about 0.1 eV, is highest (2.35) at −1.35 eV. Within 1.5 eV of the Fermi level it is lowest (0.43) at +0.30 eV.", "The remaining notes are on the crystal's structure and ground state.", "The ground state leaves out spin–orbit coupling, which is strong on Rh, and can change or remove the moments, and with them the order and any gap."]}, "run_times": {"this_property": ["Our DFT code, r²SCAN single point with density of states (8 atoms, 500 k-points, 2,916-point k-mesh for the density of states, spin-polarised): 78 s on 16 vCPUs (AMD EPYC)."]}}